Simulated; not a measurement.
{"formula": "GdNiSn", "space_group": "Pnma", "property": "magnetic ground state among collinear orders", "method": {"name": "r²SCAN", "program": "dft", "known_error": "On compounds whose moments are Gd's in our tests, it told rightly whether a magnet has a net moment or is an antiferromagnet in 74 of 88, and gave a net moment to 14 of the 68 antiferromagnets. Its competing phases and elements may have used one too. Put on one zero, their energies agreed within 0.13 meV per atom in nine of ten, but about one magnetic run in fifty ended in another state."}, "notes": ["The moments are spins alone, and a site's is that within a sphere whose radius is about 0.4 of its atom's shortest bond.", "The values with spin–orbit coupling rest on a further run, with no atom moved and the spins started along c. All the others leave it out.", "r²SCAN can choose the wrong magnetic order in a metal."], "caution": "Some of these results are doubtful; see the notes after them.", "structure": {"cell": {"a": 7.243, "b": 4.476, "c": 7.641}, "sites": [["Gd", "4c", -0.0157, 0.25, 0.1994], ["Ni", "4c", 0.1975, 0.25, 0.5856], ["Sn", "4c", 0.3137, 0.25, 0.9129]], "relaxed_in": "r²SCAN", "starting_structure": "a measured one from the Crystallography Open Database"}, "values": {"magnetic_order": "antiferromagnetic", "kind_of_order_is_decided_in_this_method": true, "net_moment_μB_per_formula_unit": 0.0, "site_moments_μB": {"Gd": [7.11, -7.11], "Ni": [0.13, -0.13, 0.09, -0.09]}, "with_spin_orbit": {"sizes_of_spin_moments_μB": {"Gd": 7.08}}, "without_it_on_the_same_k_points": {"sizes_of_spin_moments_μB": {"Gd": 7.11}}, "list_of_orders": [{"order": "spins opposed in none of the Gd–Gd pairs at 3.70 Å, half at 3.78 Å and all at 4.48 Å", "energy_meV_per_magnetic_atom": -4.5}, {"order": "the ground state's order (spins opposed in half of the Gd–Gd pairs at 3.70 Å, none at 3.78 Å and none at 4.48 Å)", "energy_meV_per_magnetic_atom": -1.8}, {"order": "spins opposed in half of the Gd–Gd pairs at 3.70 Å, half at 3.78 Å and all at 4.48 Å", "energy_meV_per_magnetic_atom": -1.4}, {"order": "parallel spins", "energy_meV_per_magnetic_atom": 0}, {"order": "spins opposed in all of the Gd–Gd pairs at 3.70 Å, half at 3.78 Å and all at 4.48 Å", "energy_meV_per_magnetic_atom": 1.7}]}, "ground_state": {"method": "r²SCAN", "program": "dft", "energy_above_hull_meV_per_atom": 0}, "notes_on_the_results": {"notes": ["By their coarse meshes of k-points, the list's energies can be several meV off.", "Learned potentials relaxed some other structures of this formula and put them higher, and DFT didn't calculate them, so one may still be lower.", "Spins are opposed in half of the Gd–Gd pairs at 3.70 Å and in none at 3.79 Å. The spins form (101) layers 2.1 to 3.2 Å apart, two up and two down.", "This is the lowest state found from ten collinear starts. The list's distances and energies, per Gd, are from rougher runs with fewer k-points, on the structure relaxed from parallel spins. With the two compared states relaxed and with the full k-points, this state lies 4.1 meV per Gd below parallel spins. The order that is lowest in the list ends 0.1 meV per Gd above this one. The list leaves out further states, from +2.0 up."]}}